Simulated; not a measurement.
{"formula": "Cu3N", "space_group": "Pm-3m", "property": "the electronic and static permittivities, Born charges and optical vibrations at Γ", "method": {"name": "the dielectric response, starting from the crystal as relaxed in PBE+D3", "program": "our DFT code", "run_in": "PBE+D3", "as_run": ["Our DFT code calculated the response to a field and the vibrations at Γ by perturbation theory in PBE+D3, for the relaxed crystal. The k-mesh may be coarse for the vibrations. It wasn't refined further, since a small error in their forces would change the static permittivity by under 4%."], "by_quantity": ["birefringence: PBE+D3, of the electrons alone, at long wavelengths; in size", "refractive index: PBE+D3, of the electrons alone, at long wavelengths"], "in_general": "Perturbation theory gives the electronic permittivity and, except in most magnets, the Born charges. Where it can't take the ground state's functional, another stands in. Harmonic vibrations give the ions' part. Against measurements, r²SCAN's electronic permittivity was typically 5% off (HSE06's 2%), at worst 31% high or 66% low, and the top frequency 3%. Across 120 crystals, r²SCAN's static permittivity was typically 4% off below 20, and 21% above. Our DFT code gives the electrons' response and force constants. A repeat uses VASP. Our own scripts take slopes where runs give only forces or Berry phases, impose symmetry and sum rules, find the modes, and apply Gonze and Lee's formulas.", "caveats": ["In our tests r²SCAN's ε∞ was 7% above measurement in GaAs, but 29% in Cu₂O, whose band edge has d states."]}, "caution": "Some of these results are doubtful; see the notes after them.", "values": {"electronic_permittivity": 14.56, "static_permittivity": 14.9, "refractive_index": 3.815, "birefringence": 0, "lowest_optical_vibration_at_Γ_in_cm⁻¹": 87, "highest_vibration_at_Γ_without_the_longitudinal_shift_in_cm⁻¹": 668, "highest_vibration_at_Γ_with_the_longitudinal_shift_in_cm⁻¹": 677}, "structure": {"cell": {"a": 3.782}, "sites": [["Cu", "3c", 0, 0.5, 0.5], ["N", "1b", 0.5, 0.5, 0.5]], "relaxed_in": "PBE+D3", "starting_structure": "a measured one from the Crystallography Open Database"}, "notes_on_the_results": {"notes": ["Our DFT code calculated the response to a field and the vibrations at Γ by perturbation theory in PBE+D3, for the relaxed crystal. The k-mesh may be coarse for the vibrations. It wasn't refined further, since a small error in their forces would change the static permittivity by under 4%.", "Electronic permittivity ε∞, with the ions held: 14.56. Well below the gap and above the vibrations, the mean gives a refractive index of 3.815. In PBE+D3, whose gaps are usually too narrow, the least direct gap is only 0.64 eV, so the index and the figures that follow from it may be too large. In our tests r²SCAN's ε∞ was 7% above measurement in GaAs, but 29% in Cu₂O, whose band edge has d states.", "Born charges in e, as means over directions: Cu +0.48 (principal values −0.02, −0.02 and +1.48), N −1.44.", "Static permittivity, with the ions free and the cell held: 14.9. Of the 0.37 that the ions add to the mean, 0.37 comes from the vibration at 668 cm⁻¹ (kinetic energy 81% N and 19% Cu). The polar vibrations' mean frequency, weighted by what each adds and taken over inverse squares, is 668 cm⁻¹.", "Optical vibrations at Γ, without the longitudinal shift, in cm⁻¹: 87 (×3), 149* (×3), 668* (×3). Those marked * are infrared-active. The lowest one's kinetic energy is 100% Cu, and the highest one's 81% N and 19% Cu. With the field that a long polar wave brings, the highest frequency in any direction is 677 cm⁻¹."], "on_the_method": {"caveats": ["In PBE+D3, whose gaps are usually too narrow, the least direct gap is only 0.64 eV, so the index and the figures that follow from it may be too large."]}}, "run_times": {"this_calculation": ["Our DFT code, PBE+D3 DFPT Γ-point phonons, permittivity and Born charges with their ground state (4 atoms, 686 k-points, 1,600-point non-uniform k-mesh for the field's response in a reduced basis): 78 s on 4 vCPUs (AMD EPYC)."]}}